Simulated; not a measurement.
{"formula": "LaFe4Sb12", "space_group": "Im-3", "property": "the elastic constants, and the bulk, shear and Young's moduli", "method": {"name": "small strains, starting from the crystal as relaxed in PBE", "program": "our DFT code", "run_in": "PBE", "as_run": ["Our DFT code strained the relaxed crystal, in PBE."], "in_general": "The cell is strained slightly along each independent direction, its atoms are relaxed, and the elastic constants are read from the stresses, in the ground state's own method and magnetic order. The moduli are Hill's means for a dense polycrystal at 0 K. They say how a perfect crystal gives at first, and nothing of when it yields or breaks. Our DFT code, VASP or ABINIT gives the forces and stresses, and our own scripts fit the constants to them. Outside our DFT code they also relax the atoms, and they correct VASP's stress for its cutoff."}, "notes": ["Our DFT code strained the relaxed crystal, in PBE."], "structure": {"cell": {"a": 9.189}, "sites": [["La", "2a", 0, 0, 0], ["Fe", "8c", 0.25, 0.25, 0.25], ["Sb", "24g", 0, 0.1628, 0.3351]], "relaxed_in": "PBE", "starting_structure": "a calculated one from the Materials Project"}, "values": {"bulk_modulus_in_GPa": 87, "shear_modulus_in_GPa": 57, "Young's_modulus_in_GPa": 141}, "notes_on_the_results": {"notes": ["Elastic constants in GPa (atoms relaxed under strains of about 2%): C₁₁ = 191, C₁₂ = 35.6, C₄₄ = 46.5.", "A polycrystal, by Hill's mean: bulk modulus 87.2 GPa, shear modulus 57.1 GPa, Young's modulus 141 GPa, Poisson's ratio 0.23."]}, "run_times": {"this_calculation": ["Our DFT code, PBE relaxation in a fixed cell for the elastic constants, 3 runs (17 atoms, 9×9×9 k-mesh, spin-polarised): from 49 s (3 steps) to 24 min (5 steps) on 16 vCPUs, summing to 33 min."]}}